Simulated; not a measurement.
{"formula": "ScMoO4Cl", "space_group": "C2/m", "property": "relaxed structure and formation energy", "method": {"name": "r²SCAN", "program": "dft", "known_error": "On oxides and halides in our tests, it missed measured formation enthalpies by 0.07 eV per atom and volumes by 1% on average. Its competing phases and elements may have used any of our builds. Put on one zero, their energies agreed within 0.13 meV per atom in nine of ten, but about one magnetic run in fifty ended in another state."}, "notes": ["A learned potential took the relaxation's first steps, and DFT finished it. No distortion of lower symmetry was looked for, except any that an order of spins or orbitals brings, so the crystal may be unstable against one.", "The hull is built from a list of measured and predicted phases of these elements, in the same method. Most of those were relaxed by a learned potential and then loosely by DFT, which in a few left the potential's cell as it was.", "In our tests the cohesive energies of 22 transition metals missed by 0.4 eV per atom on average, and a compound carries its elements' errors in proportion.", "A label such as O1 counts that element's sites, in the structure's order.", "The formation energy is relative to hcp Sc (ferromagnetic in r²SCAN, unlike the real metal; the moments lower that metal by about 40 meV per Sc atom), bcc Mo, O₂ molecules and Cl₂ molecules.", "In a wide-gap oxide of Ti, V, Nb, Ta, Mo or W, the gap in r²SCAN is typically 0 to 15% below the measured edge of absorption, by our tests."], "structure": {"cell": {"a": 9.37, "b": 6.986, "c": 9.348, "beta": 120.01}, "sites": [["Sc", "4i", 0.1805, 0, 0.2179], ["Mo", "4i", 0.3696, 0, 0.6764], ["O", "4i", 0.2276, 0, 0.462], ["O", "4i", 0.4286, 0, 0.2938], ["O", "8j", 0.1627, 0.2949, 0.2343], ["Cl", "4i", 0.1314, 0, 0.9268]], "relaxed_in": "r²SCAN", "before_relaxation": {"source": "a calculated one from the Alexandria database", "space_group": "C2/m", "cell": {"a": 9.605, "b": 7.074, "c": 9.375, "beta": 119.95}, "sites": [["Sc", "4i", 0.1827, 0, 0.2156], ["Mo", "4i", 0.3732, 0, 0.6813], ["O", "4i", 0.2373, 0, 0.4632], ["O", "4i", 0.4243, 0, 0.2819], ["O", "8j", 0.163, 0.2937, 0.2313], ["Cl", "4i", 0.1225, 0, 0.9204]]}}, "values": {"formation_energy_eV_per_atom": -2.628, "energy_above_hull_meV_per_atom": 0, "cohesive_energy_eV_per_atom": 5.82, "band_gap_eV": 3.54, "gap_is_direct": false, "least_direct_gap_eV": 3.59, "density_g_per_cm3": 3.01, "volume_Å3_per_atom": 18.92, "magnetic_order": "none", "dimensions_of_bonding": 3, "is_polar": false, "nearest_neighbours_Å": {"Mo–O": 1.76, "Sc–O": 2.06, "Sc–Cl": 2.52}, "neighbours": {"Sc": "4 O (1 at 2.06, 2 at 2.08 and 1 at 2.10 Å) and 2 Cl at 2.52 and 2.53 Å [ScO₄Cl₂ octahedron, angles 83 to 98°]", "Mo": "4 O (2 at 1.76 and 2 at 1.77 Å) [MoO₄ tetrahedron]", "O1": "1 Mo at 1.77 Å and 1 Sc at 2.10 Å (Mo–O–Sc 150°)", "O2": "1 Mo at 1.77 Å and 1 Sc at 2.06 Å (Mo–O–Sc 171°)", "O3": "1 Mo at 1.76 Å and 1 Sc at 2.08 Å (Mo–O–Sc 152°)", "Cl": "2 Sc at 2.52 and 2.53 Å (97° apart)"}, "shortest_distances_of_other_pairs_Å": {"Sc–Mo": 3.72, "Sc–Sc": 3.77}, "lowest_mixture_of_other_formulas": [{"formula": "Sc2Mo3O12", "space_group": "Pbcn", "share_of_atoms": 0.809, "formation_energy_eV_per_atom": -2.667, "structure_is_from": "the Materials Project"}, {"formula": "ScCl3", "space_group": "R-3", "share_of_atoms": 0.191, "formation_energy_eV_per_atom": -2.446, "structure_is_from": "the Materials Project"}], "energy_above_that_mixture_meV_per_atom": -3}, "notes_on_the_results": {"notes": ["Through its 4 O and 2 Cl, Sc shares an edge with 1 Sc, and corners with 4 Mo. Through its 4 O, Mo shares corners with 4 Sc.", "Another structure of this formula, one from OQMD in space group P4/nmm, is level with the crystal, and its volume is about 6% smaller.", "No moments survive from a start with parallel spins.", "The band gap is indirect, from a point near k = (0.42, 0, −0.42) to Γ. The least direct gap lies at a point near k = (0.01, 0, −0.11). Here k is in the reciprocal axes of the conventional cell."]}, "run_times": {"relaxation_and_ground_state": ["The learned potential PET-MAD, first guess at the structure, which DFT may not use (14 atoms): 12 s on 4 vCPUs (Intel Xeon).", "r²SCAN single point (14 atoms, 45 k-points, spin-polarised): 22 s on 4 vCPUs (Intel Xeon).", "r²SCAN single point (14 atoms, 189 k-points): 8 s on 16 vCPUs (Intel Xeon).", "r²SCAN relaxation (14 atoms, 45 k-points, 5 steps): 7 s on 16 vCPUs (Intel Xeon).", "r²SCAN single point with band energies (14 atoms, 45 k-points, bands at 107 k-points): 12 s on 16 vCPUs (Intel Xeon).", "r²SCAN single point with band energies, 2 runs (14 atoms, 45 k-points): 16 s (bands at 15 k-points) and 29 s (bands at 27 k-points) on 4 vCPUs (Intel Xeon).", "Together these used 12 vCPU-minutes."]}}